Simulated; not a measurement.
{"formula": "La4Ag2InGa", "space_group": "R-3m", "property": "magnetic moments under pressure", "method": {"name": "r²SCAN, from cells of slightly less and more volume with the shape and atoms relaxed, at 0 K", "program": "dft", "known_error": "In our tests of r²SCAN on three strongly magnetic metals, the net moment's fall with pressure was within 12% of the measured one in two of them, but three times too small in YFe₂, and in 29 crystals whose d ln m/d ln V was 1 or more, another meta-GGA found no magnetic order in half, and typically differed by a factor of two in the rest."}, "caution": "The crystal's structure or ground state is in some doubt; see the notes after the results.", "values": {"log_moment_slope_with_log_volume": -2.34, "hydrostatic_bulk_modulus_GPa": 52.2}, "structure": {"cell": {"a": 5.448, "c": 26.677}, "sites": [["La", "6c", 0, 0, 0.1308], ["La", "6c", 0, 0, 0.3806], ["Ag", "6c", 0, 0, 0.2579], ["In", "3a", 0, 0, 0], ["Ga", "3b", 0, 0, 0.5]], "relaxed_in": "r²SCAN", "starting_structure": "a calculated one from the Alexandria database"}, "ground_state": {"method": "r²SCAN", "program": "dft", "energy_above_hull_meV_per_atom": 15, "magnetic_order": "ferromagnetic", "kind_of_order_is_decided_in_this_method": false}, "notes_on_the_results": {"notes": ["With 2% less and more volume (steps of 0.02 in ln V), and the shape and atoms relaxed, in the same magnetic order, the pressure changes by +1.08 and −1.00 GPa, which is a bulk modulus of 52.2 GPa. Each 1% of volume changes a by 0.33% and c by 0.34%.", "The integral of the spin density's size, which is 0.10 μB per atom, changes by +4.74% when squeezed and by −4.63% when stretched, so d ln m/d ln V is −2.34. The net moment changes by +0.036 and −0.035 μB per formula unit.", "The remaining notes are on the crystal's structure and ground state.", "The magnetic order is undecided, since a rougher run with opposed spins, which are slight within the atomic spheres, ended near or below parallel spins and wasn't followed up. DFT often gives a metal weak moments that the real one lacks, so this one's may not be real."]}, "run_times": {"this_property": ["r²SCAN relaxation in a fixed cell, 5 runs (8 atoms, 500 k-points, spin-polarised): from 21 s (1 step) to 36 s (4 steps) on 16 vCPUs (AMD EPYC), summing to 2.3 min."]}}